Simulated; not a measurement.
{"step": "Al(CH3)3Cl* + Cu* → Al(CH3)2Cl* + Cu(CH3)*", "face": "θ-CuAl₂(001)", "about": "Part of a network of reactions for the thermal atomic layer deposition of CuAl2 on itself. The slab was cut from the crystal at rev-vdW-DF2's lattice (a = 6.044, c = 4.870 Å), and is 7.1 Å thick, with its lowest 55% of atoms held and Al outermost. In rev-vdW-DF2 it had the lowest surface energy of 29 endings of 9 low-index faces that aren't polar, each in its smallest cell, at chemical potentials midway between those of the film's equilibria with its two neighbouring solids. In rev-vdW-DF2's tests of this slab with Cl, CO and an adatom, a finer k-mesh than the energies' moved an energy of adsorption by up to 0.07 eV (5.8%), a wider cell (where the site was the same) by 0.02 eV (1.8%), and more held layers by 0.10 eV (8.0%), where the percentages are of those energies' mean size. The film is taken to be this form of the crystal, though it may grow in another, or be amorphous.", "method": "Plane-wave PAW DFT in our DFT code. rev-vdW-DF2 made the structures and vibrations, from starts that learned potentials proposed, and r²SCAN+rVV10, optB88-vdW and RPBE are single points on those structures. optB88-vdW is close kin to rev-vdW-DF2, so their agreement shows little, and RPBE has no dispersion, so it binds large fragments too weakly. A star marks what is adsorbed. Each fragment is alone in its cell on a clean face, where a film that grows is crowded and rough. Energies are electronic, with no zero-point energy unless they say so. The slab is Al64Cu24, with its lowest 48 atoms held, in a cell of 1.46 nm² by 27.5 Å, with a dipole correction. Its k-mesh is 3×3 for structures and 3×3 for energies, which are extrapolated from a Gaussian smearing of 0.2 eV. Each energy had a search for lower electronic states. rev-vdW-DF2's also tested for a magnet, and the other methods have spin only where it found one. Wavenumbers are with the slab held still, so by the reduced mass the stretch of a bond to one of its atoms is too low, by up to about half where that atom is much the lighter. Reactants and products are each at their lowest found, and apart, from runs that aren't among those timed here. For a metal complex that any cycle doses, a whole silane, H2, O2, O3 and N2O, that is only among the forms in which it lands from the gas. Atoms count as bonded within 1.22 times the sum of their covalent radii plus 0.1 Å, and hollows of different stacking aren't told apart.", "search": "The learned potential PET-MAD began 36 scans and 80 guesses with the bonds half made, and refined the lowest, which it also tried at 24 other places. Another learned potential climbed from 32 copies of the lowest tops. DFT tried 2 of the lowest paths, and a lower one may exist. Moves between sites and conformers are taken to be faster than the step. One calculator jumped between all these structures, which is the likely cause of any warning on its trajectory's energy.", "known_errors": ["Against 15 barriers of small molecules on Ru, Rh, Ir and NiAl, derived from measurements (three are those of functionals that match molecular beams, one of them RPBE), the mean absolute error was 0.41 eV (46% of the mean size) in rev-vdW-DF2, 0.50 (55%) in r²SCAN+rVV10, 0.35 (39%) in optB88-vdW and 0.16 (18%) in RPBE. On average rev-vdW-DF2 put the 7 from the gas 0.56 eV (77%) too low, the 5 splittings on the surface 0.29 eV (31%) too low and the 3 recombinations 0.28 eV (22%) too high. In rev-vdW-DF2, 29 differences between them of over 0.2 eV (0.87 on average) were 58% off, and 86% had the right sign. So rev-vdW-DF2 missed our pass mark (0.2 eV and 25%, with differences under 50% off and 85% right in sign). RPBE met it. Trends between faces are barely tested. No measured case had a halogen, a precursor or a large ligand, or was on Mo or a silicide.", "In all 26 whole reactions that were checked against tabulated enthalpies (of metal halides, carbonyls and RuO₄), all four methods put the way from the gaseous precursor to the film too far uphill, by a mean 1.6 to 1.9 eV a molecule (47% to 57% of the mean size). Their spread doesn't show this error, and how it's shared among the steps is unknown.", "A random 162 steps were searched again on PET-MAD alone, about three times as hard and from another seed. In rev-vdW-DF2 its top was over 0.1 eV lower (about 14% of a typical barrier) in 24, and that much higher in 11. Only 10 of the lower ones were converged saddles that lead to the products, and those were at most 0.5 eV lower.", "As a test of the program alone, VASP made r²SCAN+rVV10 single points on the same structures for 1099 steps of smaller fragments without spin. Its barriers differed from our DFT code's by a mean 0.004 eV (0.6% of their mean size), and by at most 0.03."], "outcome": "The top is a saddle that was converged on DFT's forces, with a negative curvature along its mode. DFT relaxations from its two sides gave the structures before and after it. Those could stop at 0.05 eV/Å, so either may be a shelf and no true minimum. It's the highest point of a path of several stages, not all of which DFT followed.", "top_above_the_reactants_eV": {"r²SCAN+rVV10": 0.38, "optB88-vdW": 0.37, "RPBE": 0.29}, "reaction_energy_eV": {"rev-vdW-DF2": -0.41, "r²SCAN+rVV10": -0.35, "optB88-vdW": -0.31, "RPBE": -0.43, "range": "0.12 eV, 32% of their mean size (0.10 eV without RPBE)", "signs": "agree"}, "rates": {"about": "By transition-state theory, at kT/h over the highest in free energy of the top and the two sides, with no tunnelling, diffusion or count of equivalent paths. Where two fragments meet, a constant is per site, and is to be multiplied by both coverages. The adsorbate's atoms vibrate harmonically on a rigid slab, with imaginary modes and those under 50 cm⁻¹ raised to that, which understates the entropy of what is loosely bound.", "°C": [200, 300, 400], "forward": {"rev-vdW-DF2_zero_point_change_to_the_top_eV": -0.04, "rev-vdW-DF2_prefactor_over_the_top_at_300_°C_per_s": "1.2e+13", "log10_rate_constant_per_s": {"rev-vdW-DF2": [10.0, 10.6, 11.0], "r²SCAN+rVV10": [9.4, 10.0, 10.5], "optB88-vdW": [9.5, 10.1, 10.6], "RPBE": [10.4, 10.9, 11.3], "range": [1.0, 0.9, 0.8], "range_without_RPBE": [0.6, 0.6, 0.5]}}, "backward": {"rev-vdW-DF2_zero_point_change_to_the_top_eV": -0.02, "rev-vdW-DF2_prefactor_over_the_top_at_300_°C_per_s": "1.2e+12", "log10_rate_constant_per_s": {"rev-vdW-DF2": [4.5, 5.8, 6.8], "r²SCAN+rVV10": [4.5, 5.9, 6.8], "optB88-vdW": [5.0, 6.3, 7.1], "RPBE": [4.7, 6.0, 6.9], "range": [0.5, 0.5, 0.3], "range_without_RPBE": [0.5, 0.5, 0.3]}}}, "in_rev-vdW-DF2": {"apart": {"Al(CH3)3Cl*": "C to 1 Al; Cl to 1 Al", "Cu*": "Cu to 4 Al and 2 Cu", "Al(CH3)2Cl*": "Al to 2 Al; Cl to 1 Al", "Cu(CH3)*": "Cu to 4 Al and 1 Cu"}, "along_the_path": {"before": {"eV_against_the_top_on_the_structures_mesh": -0.27, "parting_Al1–C2_Å": 2.06, "forming_C2–Cu15_Å": 4.52, "bonded": "Cu to 4 Al and 1 Cu"}, "top": {"eV_against_the_top_on_the_structures_mesh": 0.0, "parting_Al1–C2_Å": 2.01, "forming_C2–Cu15_Å": 2.91, "bonded": "Cu to 4 Al and 1 Cu"}, "after": {"eV_against_the_top_on_the_structures_mesh": -0.43, "parting_Al1–C2_Å": 2.12, "forming_C2–Cu15_Å": 2.08, "bonded": "Cl to 1 Al; Cu to 4 Al and 1 Cu"}}, "at_the_top": {"bonds_to_the_slab_Å": {"Cu15–Cu(s)": [2.36], "Cu15–Al(s)": [2.6, 2.6, 2.62, 2.63]}, "own_bonds_Å": {"Al1–C2": 2.01, "Al1–C6": 1.97, "Al1–C10": 1.99, "Al1–Cl14": 2.46, "Cl14–Cu15": 2.28}, "bader_charge_e": -1.07, "bader_charges_e": {"Al1": 2.29, "C2": -0.68, "C6": -0.69, "C10": -0.69, "Cl14": -0.72, "Cu15": -0.34}, "work_function_eV": {"clean": 4.06, "with_it": 4.79}, "d_band_centre_of_the_bonded_atoms_when_clean_eV": -3.8, "largest_move_of_a_slab_atom_Å": 0.11, "wavenumbers_cm-1": "53i 16 30 42 57 67 85 94 122 123 126 135 151 165 173 181 214 272 493 507 556 572 591 618 673 694 701 1153 1176 1180 1365 1385 1390 1398 1405 1408 2813 2886 2921 2923 2946 2969 2976 2986 3001", "structure_Å": "Al1 0.00 0.00 4.10; C2 -1.77 -0.79 3.57; H3 -2.37 -0.30 2.77; H4 -2.43 -0.75 4.45; H5 -1.67 -1.85 3.26; C6 0.12 0.63 5.97; H7 -0.72 1.28 6.24; H8 1.05 1.18 6.16; H9 0.10 -0.23 6.67; C10 1.63 -0.87 3.36; H11 2.04 -1.57 4.11; H12 1.46 -1.48 2.44; H13 2.43 -0.15 3.13; Cl14 -0.14 2.16 2.94; Cu15 -1.09 0.90 1.30; Cu(s) -1.06 0.93 -1.06; Al(s) -0.11 3.02 0.09; Al(s) 1.00 -0.09 0.07; Al(s) -3.15 1.90 0.08; Al(s) -1.99 -1.18 0.04"}}, "doubts": ["Some of these results are doubtful; see the notes after them."], "notes_on_the_results": {"doubts": ["Cu* moves distant atoms of the slab by up to 0.63 Å, so its energy may include a change of the face itself."]}, "run_times": ["a search for a fragment's poses with the learned potential PET-MAD (102 atoms): 1,067 s on 16 vCPUs (AMD EPYC).", "a search for a step's saddles with the learned potential PET-MAD (103 atoms): 4,656 s on 16 vCPUs (AMD EPYC).", "rev-vdW-DF2 search for a saddle and its ends in our DFT code, with the learned potential PET-MAD choosing the steps, 2 runs (103 atoms): 781 to 1,922 s each on 32 vCPUs (AMD EPYC).", "rev-vdW-DF2 relaxation of a slab in our DFT code (88 atoms): 45 s on 16 vCPUs (AMD EPYC).", "rev-vdW-DF2 single point on a slab in our DFT code, with a search for lower electronic states, 3 runs (88 to 103 atoms): 40 to 454 s each on 16 vCPUs (AMD EPYC).", "r²SCAN+rVV10 single point on a slab in our DFT code, with a search for lower electronic states, 2 runs (88 to 103 atoms): 124 to 246 s each on 16 vCPUs (AMD EPYC).", "optB88-vdW single point on a slab in our DFT code, with a search for lower electronic states, 2 runs (88 to 103 atoms): 56 to 81 s each on 16 vCPUs (AMD EPYC).", "RPBE single point on a slab in our DFT code, with a search for lower electronic states, 2 runs (88 to 103 atoms): 32 to 44 s each on 16 vCPUs (AMD EPYC).", "searches for saddles and their ends with a learned potential, and not DFT (103 atoms): 31 s on one shared H100.", "rev-vdW-DF2 force constants of an adsorbate by finite differences in our DFT code, 3 runs (103 atoms): 1,015 to 1,129 s each on 16 vCPUs (AMD EPYC)."]}